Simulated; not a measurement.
{"material": "amorphous SiO₂/largely crystalline HfO₂ with an oxide layer of 75% Lu and 25% Nb", "family": "dipole layers between amorphous silica and largely crystalline hafnia", "design": {"dopant": "Lu", "codopant": "Nb", "share": 25}, "added_cations_1e14_per_cm2": {"Lu": 5.44, "Nb": 1.81}, "method": "Learned potentials made this structure. NEP89 quenched the two films, and PET-MAD relaxed them, and then, with every mass set to 25 u, melted the middle of the stack at 5000 K, held it at 3200 K for 4.5 ps, cooled it to 1400 K in 9 ps and then to 100 K, and relaxed it. r²SCAN at 500 eV (PAW, Γ point, dipole correction) then relaxed it for up to 12 steps, towards 0.12 eV/Å. Atoms tagged 0 stayed where the potentials put them, and those tagged 2 moved as one body. The undoped stacks' and crystalline oxides' values were calculated beforehand in the DFT code, with the same PAW files. A threshold shift is the vacuum step of a blank, which is the same stack with a layer of HfO₂, less this stack's.", "check_against_measurements": "This method missed its check: for six elements, differences between mean shifts were 0.32 V off, where 0.25 was allowed and predicting no change gives 0.44. That supports a large change's direction, and not its size. The other quantities are unchecked. No measured shift was compared for Lu. No measured shift was compared for Nb.", "limits": "There is no silicon channel, gate metal or fixed charge, and the layer was put at the interface by hand. The potentials have no explicit long-range electrostatics. PET-MAD's energies favour large dipoles more than r²SCAN's do, so it probably exaggerates differences between layers. The slab's free faces can set its gap. The melt's height is fixed by an assumed volume for each oxide, which the added thickness mostly repeats.", "note": "This is one small glass. Its step scatters from glass to glass by 0.6 to 1.2 V, depending on the layer, so only the mean of many is a prediction. A state's shares are as the DFT code divides it among the atoms, and another division would give other shares.", "zero_of_the_shifts": "The blank only adds HfO₂ to HfO₂, which should shift nothing, yet its vacuum step lies 0.26 ± 0.05 V from that of the stack with no layer, for an unknown cause. So the zero of these shifts is unsure by about that much, and those from the blank were mostly more negative than the measured ones. This layer's mean shift is negative from the blank and positive from the stack with no layer, so the calculation doesn't show which way it moves a threshold.", "threshold_shift_of_all_cells_V": {"mean": -0.088, "standard_error": 0.078, "cells": 126, "mean_from_the_stack_with_no_layer": 0.186}, "r2SCAN": {"vacuum_step_hafnia_less_silica_eV": -2.364, "slab_gap_eV": 2.636, "highest_filled_state_shares": {"Si": 0.06, "O": 0.94, "Hf": 0.0, "Lu": 0.0, "Nb": 0.0}, "lowest_empty_state_shares": {"Si": 0.01, "O": 0.3, "Hf": 0.04, "Lu": 0.01, "Nb": 0.63}, "threshold_shift_V": 0.759, "largest_force_left_eV_per_angstrom": 0.909, "dopants": {"Lu": {"effective_coordination_number": 5.64, "oxygen_bond_angstrom": 2.221, "share_of_its_oxygens_on_Si": 0.59, "share_of_its_oxygens_on_Hf": 0.26}, "Nb": {"effective_coordination_number": 4.19, "oxygen_bond_angstrom": 1.905, "share_of_its_oxygens_on_Si": 0.4, "share_of_its_oxygens_on_Hf": 0.2}}, "Si_O_Si_bridges": 39, "oxygens_on_one_Si": 18, "O_O_bonds": 0}, "structure_from_the_learned_potentials": {"cell_angstrom": [10.5, 10.5, 30.0], "elements": "Si Si O O Si O O Si O Si Si Si O O O O Si Si O O O O Si O O O O O Si O Si O O O O O Si O Si O Si O O O O O O O O O Si O Si Si Si Si O Si O O O O O Si Si O O O O O O Si O Hf O Hf O O O O O O O O O Hf O Hf Hf O O O O O O Hf Hf O Hf Hf O O O O O O Hf Hf O Hf Hf Hf O O Hf O Hf O O Hf O Hf O O Hf Hf O Hf O O O O O O Hf O O O O Hf O Hf O O O O O O O Lu Lu Nb O O Nb O Lu Lu O Lu Lu O O O O O", "tags": "0110000100011010001011010101101001010110101110000001011100011110110101012221211111212112122112121111211222211121222122222222121122211122112211111111111111111111111111", "positions_angstrom": [[4.136, 7.156, 6.693], [5.815, 8.804, 11.524], [7.858, 10.499, 13.362], [8.192, 3.64, 9.011], [0.783, 10.255, 6.345], [3.46, 0.611, 9.377], [5.888, 6.121, 8.912], [0.327, 7.55, 15.439], [10.328, 5.417, 8.29], [1.398, 2.364, 6.838], [1.23, 7.497, 6.264], [8.603, 1.328, 12.892], [7.378, 8.79, 11.034], [1.045, 3.868, 6.414], [2.131, 3.452, 9.964], [9.166, 0.664, 9.21], [3.33, 0.616, 7.77], [4.938, 7.411, 9.308], [1.564, 8.743, 15.124], [4.761, 0.127, 7.23], [6.252, 1.287, 9.417], [3.876, 9.463, 14.793], [5.347, 4.935, 7.889], [2.128, 2.121, 13.371], [4.253, 4.158, 8.799], [9.405, 8.36, 15.326], [7.31, 9.97, 7.446], [1.098, 6.501, 10.381], [8.835, 8.031, 10.956], [4.71, 5.647, 6.574], [8.638, 2.206, 9.944], [0.608, 2.029, 8.219], [0.932, 1.259, 5.709], [1.419, 1.172, 10.888], [3.703, 7.352, 8.252], [3.926, 4.679, 11.6], [5.804, 9.42, 7.514], [4.378, 2.345, 10.96], [4.531, 4.636, 15.419], [8.168, 1.87, 7.064], [0.963, 2.346, 9.818], [9.794, 10.191, 6.941], [5.896, 8.121, 13.009], [5.085, 10.248, 11.352], [2.005, 10.104, 12.903], [0.265, 6.257, 5.821], [1.03, 7.616, 7.893], [5.348, 8.243, 6.446], [2.071, 10.156, 7.363], [5.714, 8.797, 9.018], [7.937, 3.423, 7.438], [10.079, 2.85, 10.424], [8.584, 0.428, 7.688], [1.25, 0.966, 12.464], [3.686, 3.756, 10.272], [2.651, 8.963, 13.839], [6.418, 3.913, 7.261], [10.377, 4.962, 6.728], [2.784, 7.264, 5.836], [4.806, 7.569, 10.913], [8.397, 2.391, 14.138], [0.606, 7.237, 16.97], [3.994, 6.111, 15.118], [0.256, 6.779, 9.058], [4.929, 0.932, 10.157], [8.046, 1.912, 11.471], [2.973, 2.084, 7.14], [9.359, 7.594, 9.492], [0.846, 8.879, 5.494], [5.23, 4.195, 16.785], [8.918, 4.305, 6.483], [1.971, 2.511, 15.019], [3.498, 0.364, 24.442], [10.118, 7.362, 22.979], [5.984, 2.112, 22.679], [8.405, 5.571, 20.322], [5.982, 5.611, 22.686], [4.556, 7.351, 20.91], [7.381, 0.518, 19.991], [5.374, 4.397, 13.998], [8.362, 3.4, 16.861], [9.818, 5.525, 18.922], [0.732, 9.11, 22.686], [6.814, 9.0, 15.416], [0.73, 5.613, 22.692], [2.663, 9.925, 16.543], [0.435, 6.493, 14.278], [2.205, 2.113, 24.071], [5.718, 0.249, 18.841], [8.746, 3.861, 24.447], [8.707, 2.117, 22.483], [4.659, 0.352, 20.742], [9.784, 9.06, 18.723], [3.46, 2.119, 22.487], [6.863, 0.632, 16.929], [10.117, 3.862, 22.976], [3.332, 2.157, 20.312], [2.126, 0.4, 20.562], [0.688, 3.855, 19.334], [8.543, 2.129, 20.416], [5.982, 9.111, 22.683], [7.121, 8.913, 18.626], [9.802, 3.904, 20.904], [3.458, 9.11, 22.49], [3.496, 3.861, 24.445], [8.704, 5.611, 22.49], [2.204, 5.611, 24.075], [3.182, 9.198, 20.383], [0.58, 3.187, 15.438], [8.517, 9.083, 20.333], [2.204, 9.11, 24.074], [0.538, 7.178, 18.956], [8.746, 0.364, 24.437], [8.745, 7.362, 24.449], [7.453, 9.11, 24.071], [7.311, 7.39, 20.72], [10.121, 0.362, 22.97], [6.305, 3.86, 24.496], [3.455, 5.611, 22.489], [7.455, 2.113, 24.067], [3.495, 7.361, 24.444], [4.87, 0.362, 22.972], [6.307, 0.364, 24.496], [1.055, 3.86, 24.502], [3.174, 5.647, 20.385], [7.453, 5.61, 24.074], [7.322, 3.683, 20.061], [5.692, 4.144, 18.756], [1.058, 0.363, 24.497], [1.055, 7.364, 24.506], [6.305, 7.362, 24.499], [4.515, 5.817, 18.872], [9.79, 0.3, 20.836], [2.047, 7.511, 20.332], [4.867, 3.861, 22.971], [8.707, 9.108, 22.488], [4.59, 3.965, 20.67], [9.824, 7.382, 20.74], [0.733, 2.114, 22.683], [4.868, 7.36, 22.973], [4.939, 2.143, 18.879], [5.858, 7.368, 19.328], [1.993, 9.457, 18.321], [1.953, 2.291, 18.784], [9.678, 0.721, 16.603], [10.239, 1.098, 12.962], [5.406, 1.298, 14.248], [3.297, 3.46, 15.088], [2.754, 7.641, 12.957], [0.588, 0.506, 19.065], [4.519, 6.336, 13.031], [5.734, 0.016, 15.513], [7.023, 5.779, 18.768], [8.75, 6.841, 12.093], [9.309, 2.405, 15.819], [1.805, 5.497, 18.852], [8.055, 8.469, 13.589], [0.594, 7.126, 12.269], [2.072, 3.856, 20.79], [8.453, 9.5, 16.932], [4.42, 2.772, 13.107], [4.47, 0.088, 16.998], [2.086, 1.135, 15.861], [9.847, 2.27, 18.945], [4.6, 9.0, 18.943], [9.945, 8.897, 11.81]]}, "structure_after_r2SCAN": {"cell_angstrom": [10.5, 10.5, 30.0], "elements": "Si Si O O Si O O Si O Si Si Si O O O O Si Si O O O O Si O O O O O Si O Si O O O O O Si O Si O Si O O O O O O O O O Si O Si Si Si Si O Si O O O O O Si Si O O O O O O Si O Hf O Hf O O O O O O O O O Hf O Hf Hf O O O O O O Hf Hf O Hf Hf O O O O O O Hf Hf O Hf Hf Hf O O Hf O Hf O O Hf O Hf O O Hf Hf O Hf O O O O O O Hf O O O O Hf O Hf O O O O O O O Lu Lu Nb O O Nb O Lu Lu O Lu Lu O O O O O", "tags": "0110000100011010001011010101101001010110101110000001011100011110110101012221211111212112122112121111211222211121222122222222121122211122112211111111111111111111111111", "positions_angstrom": [[4.136, 7.156, 6.693], [5.8, 8.896, 11.446], [7.685, 10.761, 13.493], [8.192, 3.64, 9.011], [0.783, 10.255, 6.345], [3.46, 0.611, 9.377], [5.888, 6.121, 8.912], [0.416, 7.967, 15.279], [10.328, 5.417, 8.29], [1.398, 2.364, 6.838], [1.23, 7.497, 6.264], [8.522, 1.528, 12.904], [7.374, 8.904, 10.99], [1.045, 3.868, 6.414], [2.049, 3.565, 9.876], [9.166, 0.664, 9.21], [3.33, 0.616, 7.77], [4.938, 7.411, 9.308], [1.818, 8.986, 15.194], [4.761, 0.127, 7.23], [6.216, 1.368, 9.439], [4.061, 9.752, 14.683], [5.347, 4.935, 7.889], [1.884, 2.348, 13.47], [4.253, 4.158, 8.799], [9.562, 8.874, 15.001], [7.31, 9.97, 7.446], [1.13, 6.545, 10.364], [8.839, 8.135, 10.89], [4.71, 5.647, 6.574], [8.617, 2.222, 9.93], [0.608, 2.029, 8.219], [0.932, 1.259, 5.709], [1.428, 1.332, 10.948], [3.703, 7.352, 8.252], [3.787, 4.802, 11.523], [5.804, 9.42, 7.514], [4.262, 2.433, 10.927], [4.295, 4.942, 15.306], [8.168, 1.87, 7.064], [0.924, 2.413, 9.806], [9.794, 10.191, 6.941], [5.882, 8.267, 12.951], [5.038, 10.308, 11.318], [1.991, 10.384, 12.989], [0.265, 6.257, 5.821], [1.03, 7.616, 7.893], [5.348, 8.243, 6.446], [2.071, 10.156, 7.363], [5.714, 8.797, 9.018], [7.937, 3.423, 7.438], [10.04, 2.881, 10.425], [8.584, 0.428, 7.688], [1.136, 1.149, 12.514], [3.595, 3.829, 10.224], [2.763, 9.248, 13.828], [6.418, 3.913, 7.261], [10.377, 4.962, 6.728], [2.784, 7.264, 5.836], [4.803, 7.615, 10.897], [8.394, 2.671, 14.069], [0.419, 7.62, 16.825], [3.737, 6.399, 14.977], [0.256, 6.779, 9.058], [4.885, 1.026, 10.171], [7.988, 1.964, 11.444], [2.973, 2.084, 7.14], [9.351, 7.597, 9.458], [0.846, 8.879, 5.494], [5.149, 4.631, 16.598], [8.918, 4.305, 6.483], [1.814, 2.7, 15.138], [3.471, 1.022, 24.065], [10.091, 8.02, 22.601], [5.957, 2.77, 22.301], [8.377, 6.232, 19.975], [5.955, 6.269, 22.308], [4.574, 8.089, 20.487], [7.396, 1.231, 19.528], [5.146, 4.648, 13.91], [8.042, 3.875, 16.708], [9.798, 6.18, 18.636], [0.706, 9.768, 22.309], [6.826, 9.183, 15.328], [0.704, 6.271, 22.314], [3.09, 10.191, 16.562], [0.519, 6.835, 14.192], [2.178, 2.771, 23.693], [5.699, 0.9, 18.441], [8.72, 4.519, 24.07], [8.68, 2.775, 22.106], [4.697, 0.814, 20.271], [9.678, 9.57, 18.452], [3.433, 2.777, 22.109], [7.181, 1.2, 16.278], [10.091, 4.52, 22.598], [3.283, 2.792, 19.924], [2.152, 1.043, 20.122], [0.686, 4.53, 18.962], [8.586, 2.784, 20.024], [5.956, 9.769, 22.306], [6.988, 9.62, 18.3], [9.825, 4.533, 20.542], [3.432, 9.768, 22.112], [3.469, 4.519, 24.068], [8.678, 6.269, 22.113], [2.177, 6.269, 23.698], [3.124, 9.793, 19.982], [0.395, 3.346, 15.555], [8.438, 9.767, 19.994], [2.177, 9.768, 23.696], [0.536, 7.874, 18.768], [8.72, 1.022, 24.06], [8.718, 8.02, 24.071], [7.426, 9.768, 23.694], [7.269, 8.055, 20.308], [10.094, 1.02, 22.593], [6.278, 4.518, 24.119], [3.428, 6.269, 22.111], [7.428, 2.771, 23.69], [3.468, 8.019, 24.066], [4.844, 1.02, 22.595], [6.281, 1.022, 24.119], [1.028, 4.518, 24.125], [3.168, 6.278, 20.03], [7.426, 6.268, 23.696], [7.338, 4.344, 19.76], [5.709, 4.763, 18.484], [1.031, 1.021, 24.119], [1.028, 8.022, 24.129], [6.278, 8.02, 24.122], [4.498, 6.434, 18.517], [9.792, 0.974, 20.426], [2.04, 8.081, 20.188], [4.84, 4.519, 22.594], [8.68, 9.766, 22.111], [4.597, 4.609, 20.346], [9.773, 8.031, 20.467], [0.706, 2.772, 22.306], [4.841, 8.018, 22.595], [4.933, 2.764, 18.596], [5.818, 8.005, 18.892], [1.841, 9.762, 18.151], [1.949, 2.957, 18.403], [9.764, 1.098, 16.644], [10.106, 1.13, 12.946], [5.353, 1.56, 13.744], [3.114, 3.71, 15.116], [2.791, 7.978, 12.852], [0.563, 1.125, 18.519], [4.424, 6.516, 12.916], [5.989, 0.387, 15.014], [6.998, 6.431, 18.413], [8.762, 7.01, 12.088], [9.036, 2.732, 15.875], [1.801, 6.17, 18.554], [8.035, 8.611, 13.495], [0.666, 7.391, 12.182], [2.082, 4.478, 20.42], [8.518, 9.892, 16.623], [4.118, 3.045, 13.04], [4.766, 0.806, 16.556], [2.12, 1.331, 15.984], [9.841, 2.974, 18.506], [4.36, 9.586, 18.25], [9.939, 9.08, 11.66]]}, "run_times": ["melt and quench of 2 cells with the learned potential PET-MAD, 64 runs (166 atoms): 3,004 to 6,030 s each on 4 vCPUs (AMD EPYC).", "r²SCAN relaxation, 127 runs (166 atoms): 113 to 1,209 s each on 16 vCPUs (AMD EPYC, Intel Xeon).", "HSE06 single point, 4 runs (166 atoms): 428 to 587 s each on 16 vCPUs (AMD EPYC)."]}